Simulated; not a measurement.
{"formula": "K2In3", "space_group": "I4/mmm", "property": "effective masses", "method": {"name": "r²SCAN without spin–orbit coupling or phonons, as the bare bands' conductivity masses, averaged over each edge's carriers at 300 K", "program": "The DFT code and BoltzTraP2 26.3.1", "known_error": "In our tests against HSE06 with spin–orbit coupling, r²SCAN's mean masses were 8% off for the electrons of 12 semiconductors and 13% off for the holes of nine, which were mostly too light."}, "notes": ["A carrier's mass is the harmonic mean over directions.", "The distance to the next band is the least at one k-point, among the states within 0.1 eV of the edge.", "Coordinates of k are in the reciprocal axes of the conventional cell."], "caution": "The crystal's structure or ground state is in some doubt; see the notes after the results.", "structure": {"cell": {"a": 6.847, "c": 15.277}, "sites": [["K", "4d", 0, 0.5, 0.25], ["K", "4e", 0, 0, 0.3913], ["In", "4e", 0, 0, 0.1532], ["In", "8i", 0.2964, 0, 0]], "relaxed_in": "r²SCAN", "starting_structure": "a calculated one from the Alexandria database"}, "values": {"electron_mass_mₑ": 0.2, "electron_masses_by_direction_mₑ": {"in the ab plane": 0.18, "along c": 0.26}, "electron_density_of_states_mass_mₑ": 0.59, "effective_density_of_conduction_states_at_300_K_per_cm3": 1.1e+19, "conduction_bottom_at": "near k = (0.58, 0.42, 0)", "distance_to_the_next_conduction_band_eV": 0.31, "hole_mass_mₑ": 0.57, "hole_masses_by_direction_mₑ": {"in the ab plane": 0.84, "along c": 0.35}, "hole_density_of_states_mass_mₑ": 1.5, "effective_density_of_valence_states_at_300_K_per_cm3": 4.8e+19, "valence_top_at": "near k = (0.31, 0.31, 0)", "distance_to_the_next_valence_band_eV": 0.09}, "ground_state": {"method": "r²SCAN", "program": "dft", "energy_above_hull_meV_per_atom": 1, "magnetic_order": "none"}, "notes_on_the_results": {"notes": ["The remaining notes are on the crystal's structure and ground state.", "In r²SCAN, a gap as narrow as this crystal's is often half the real one, or less."]}, "run_times": {"this_property": ["r²SCAN single point with band energies, 2 runs (10 atoms, 75 k-points): 9 s (bands at 2 k-points) and 11 s (bands at 20 k-points) on 4 vCPUs (AMD EPYC).", "r²SCAN single point with band energies, 5 runs (10 atoms, 75 k-points): from 11 s (bands at 254 k-points) to 17 s (bands at 320 k-points) on 16 vCPUs (AMD EPYC), summing to 67 s.", "BoltzTraP2, band interpolation and Boltzmann transport (10 atoms, 5 bands, 617 irreducible k-points): 11 s on 4 vCPUs (AMD EPYC).", "Together these used 20 vCPU-minutes."]}}